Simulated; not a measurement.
{"formula": "Sr2SnSeS3", "space_group": "Ama2", "property": "infrared spectrum", "method": {"name": "r²SCAN+rVV10, from the harmonic vibrations at Γ and the Born charges, with the response to a field in r²SCAN", "program": "dft", "known_error": "In our tests of r²SCAN on 200 measured infrared and Raman lines of 41 crystals, half of the frequencies were within 1.6% and nine in ten within 7%, soft ones worst, but no intensity was compared with a measurement."}, "notes": ["By symmetry, the optical modes are 8A2, seen in Raman spectra alone; and 11A1 + 8B1 + 12B2, seen in both Raman and infrared spectra.", "Only a few kinds of bond are examined in naming a mode's motion, so it may also stretch others.", "The lines are at their harmonic, transverse frequencies. Stability away from Γ wasn't calculated. Intensities are areas, averaged over directions and for a mole of the formula as it's written. A relative one has the largest as 100, and is null where symmetry forbids the line. Brackets give the direction of the field that is absorbed. Only the main shares of the kinetic energy are given.", "The values leave out spin–orbit coupling.", "The remaining notes are on the crystal's structure and ground state.", "The gap in r²SCAN+rVV10 is typically 20 to 30% too narrow, by our tests."], "structure": {"cell": {"a": 9.982, "b": 10.459, "c": 7.426}, "sites": [["Sr", "4a", 0, 0, 0], ["Sr", "4b", 0.25, 0.1976, 0.4287], ["Sn", "4b", 0.25, 0.2711, 0.9441], ["Se", "4b", 0.25, 0.0567, 0.7784], ["S", "4b", 0.25, 0.4383, 0.7232], ["S", "8c", 0.0549, 0.2684, 0.1337]], "relaxed_in": "r²SCAN+rVV10", "starting_structure": "a calculated one, made by putting other elements into a structure from the Materials Project or the Crystallography Open Database and relaxing it with the learned potential PET-OMat"}, "values": {"infrared_active_lines": 31, "strongest_line_cm-1": 191, "its_intensity_km_per_mol": 389, "total_intensity_km_per_mol": 1946, "highest_polar_longitudinal_frequency_cm-1": 373, "lines": [{"frequency_cm-1": 36, "symmetry": "A2", "relative_intensity": null, "raman_active": true, "kinetic_energy": "Sr 75%, S 16%"}, {"frequency_cm-1": 58, "symmetry": "A2", "relative_intensity": null, "raman_active": true, "kinetic_energy": "Sr 78%"}, {"frequency_cm-1": 62, "symmetry": "B2 (∥ b)", "relative_intensity": 0, "raman_active": true, "kinetic_energy": "Sn 43%, Se 22%, Sr 21%"}, {"frequency_cm-1": 62, "symmetry": "A1 (∥ c)", "relative_intensity": 1, "raman_active": true, "kinetic_energy": "Sn 47%, Se 32%"}, {"frequency_cm-1": 63, "symmetry": "B1 (∥ a)", "relative_intensity": 7, "raman_active": true, "kinetic_energy": "Sr 75%"}, {"frequency_cm-1": 75, "symmetry": "A1 (∥ c)", "relative_intensity": 4, "raman_active": true, "kinetic_energy": "Sr 89%"}, {"frequency_cm-1": 79, "symmetry": "B2 (∥ b)", "relative_intensity": 15, "raman_active": true, "kinetic_energy": "Sr 73%"}, {"frequency_cm-1": 86, "symmetry": "A2", "relative_intensity": null, "raman_active": true, "kinetic_energy": "Sn 76%, S 23%"}, {"frequency_cm-1": 92, "symmetry": "B1 (∥ a)", "relative_intensity": 0, "raman_active": true, "kinetic_energy": "Sr 62%, Se 16%"}, {"frequency_cm-1": 99, "symmetry": "A1 (∥ c)", "relative_intensity": 1, "raman_active": true, "kinetic_energy": "Sr 78%"}, {"frequency_cm-1": 105, "symmetry": "B2 (∥ b)", "relative_intensity": 4, "raman_active": true, "kinetic_energy": "Sr 69%, Se 18%"}, {"frequency_cm-1": 109, "symmetry": "B1 (∥ a)", "relative_intensity": 2, "raman_active": true, "kinetic_energy": "Sr 44%, Sn 29%, Se 15%"}, {"frequency_cm-1": 129, "symmetry": "A1 (∥ c)", "relative_intensity": 7, "raman_active": true, "kinetic_energy": "Sr 36%, Sn 29%, S 19%"}, {"frequency_cm-1": 130, "symmetry": "B2 (∥ b)", "relative_intensity": 4, "raman_active": true, "kinetic_energy": "Sr 53%, S 19%, Sn 16%"}, {"frequency_cm-1": 141, "symmetry": "A2", "relative_intensity": null, "raman_active": true, "kinetic_energy": "Se 65%, Sr 21%"}, {"frequency_cm-1": 142, "symmetry": "B1 (∥ a)", "relative_intensity": 1, "raman_active": true, "kinetic_energy": "S 55%, Se 27%, Sr 18%"}, {"frequency_cm-1": 145, "symmetry": "B2 (∥ b)", "relative_intensity": 0, "raman_active": true, "kinetic_energy": "Sr 56%, Sn 26%, S 16%"}, {"frequency_cm-1": 146, "symmetry": "A1 (∥ c)", "relative_intensity": 4, "raman_active": true, "kinetic_energy": "S 81%"}, {"frequency_cm-1": 155, "symmetry": "B2 (∥ b)", "relative_intensity": 6, "raman_active": true, "kinetic_energy": "S 74%, Sr 20%"}, {"frequency_cm-1": 158, "symmetry": "A2", "relative_intensity": null, "raman_active": true, "kinetic_energy": "S 74%, Sr 17%"}, {"frequency_cm-1": 165, "symmetry": "A1 (∥ c)", "relative_intensity": 2, "raman_active": true, "kinetic_energy": "S 58%, Se 27%"}, {"frequency_cm-1": 165, "symmetry": "B1 (∥ a)", "relative_intensity": 2, "raman_active": true, "kinetic_energy": "S 66%, Sr 23%"}, {"frequency_cm-1": 169, "symmetry": "A2", "relative_intensity": null, "raman_active": true, "kinetic_energy": "S 98%"}, {"frequency_cm-1": 172, "symmetry": "B2 (∥ b)", "relative_intensity": 34, "raman_active": true, "kinetic_energy": "S 63%, Se 18%, Sr 17%"}, {"frequency_cm-1": 181, "symmetry": "A1 (∥ c)", "relative_intensity": 10, "raman_active": true, "kinetic_energy": "S 37%, Se 35%, Sr 18%"}, {"frequency_cm-1": 186, "symmetry": "B1 (∥ a)", "relative_intensity": 31, "raman_active": true, "kinetic_energy": "S 71%, Sr 20%"}, {"frequency_cm-1": 188, "symmetry": "B2 (∥ b)", "relative_intensity": 37, "raman_active": true, "kinetic_energy": "Sr 42%, Se 37%, S 16%"}, {"frequency_cm-1": 191, "symmetry": "A1 (∥ c)", "relative_intensity": 100, "raman_active": true, "kinetic_energy": "S 68%"}, {"frequency_cm-1": 194, "symmetry": "B1 (∥ a)", "relative_intensity": 62, "raman_active": true, "kinetic_energy": "S 71%, Sr 21%"}, {"frequency_cm-1": 202, "symmetry": "A2", "relative_intensity": null, "raman_active": true, "kinetic_energy": "S 91%"}, {"frequency_cm-1": 203, "symmetry": "B2 (∥ b)", "relative_intensity": 23, "raman_active": true, "kinetic_energy": "S 57%, Sn 23%, Se 17%"}, {"frequency_cm-1": 216, "symmetry": "A1 (∥ c)", "relative_intensity": 0, "raman_active": true, "kinetic_energy": "Se 61%, Sn 27%", "motion": "stretches Sn–Se"}, {"frequency_cm-1": 221, "symmetry": "B2 (∥ b)", "relative_intensity": 0, "raman_active": true, "kinetic_energy": "Se 45%, S 34%", "motion": "stretches Sn–Se"}, {"frequency_cm-1": 333, "symmetry": "A1 (∥ c)", "relative_intensity": 6, "raman_active": true, "kinetic_energy": "S 95%", "motion": "stretches Sn–S"}, {"frequency_cm-1": 343, "symmetry": "B2 (∥ b)", "relative_intensity": 18, "raman_active": true, "kinetic_energy": "S 94%", "motion": "stretches Sn–S"}, {"frequency_cm-1": 344, "symmetry": "B1 (∥ a)", "relative_intensity": 59, "raman_active": true, "kinetic_energy": "S 80%, Sn 19%", "motion": "stretches Sn–S"}, {"frequency_cm-1": 353, "symmetry": "A2", "relative_intensity": null, "raman_active": true, "kinetic_energy": "S 76%, Sn 23%", "motion": "stretches Sn–S"}, {"frequency_cm-1": 357, "symmetry": "B2 (∥ b)", "relative_intensity": 18, "raman_active": true, "kinetic_energy": "S 78%, Sn 22%", "motion": "stretches Sn–S"}, {"frequency_cm-1": 358, "symmetry": "A1 (∥ c)", "relative_intensity": 40, "raman_active": true, "kinetic_energy": "S 80%, Sn 19%", "motion": "stretches Sn–S"}]}, "ground_state": {"method": "r²SCAN+rVV10", "program": "dft", "energy_above_hull_meV_per_atom": 42, "magnetic_order": "none"}, "notes_on_the_results": {"notes": ["The Born charges, as means over directions and each element's atoms, are 2.49 for Sr, 3.03 for Sn, −1.94 for Se and −2.02 for S. A line's dipole needn't follow from the mean Born charges, since their principal values run from 2.12 to 3.05 for Sr and from −2.56 to −1.58 for S."]}, "run_times": {"this_property": ["r²SCAN+rVV10 finite-difference Γ-point phonons with their ground state (14 atoms, 48 k-points): 1.8 min on 16 vCPUs (AMD EPYC).", "r²SCAN DFPT permittivity and Born charges with their ground state (14 atoms, 48 k-points, further k-points of its own for the field's response): 13 s on 16 vCPUs (AMD EPYC).", "Together these used 31 vCPU-minutes."]}}